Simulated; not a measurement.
{"material": "amorphous SiO₂/largely crystalline HfO₂ with an oxide layer of 75% Mg and 25% La", "family": "dipole layers between amorphous silica and largely crystalline hafnia", "design": {"dopant": "La", "codopant": "Mg", "share": 75}, "added_cations_1e14_per_cm2": {"La": 1.81, "Mg": 5.44}, "method": "Learned potentials made this structure. NEP89 quenched the two films, and PET-MAD relaxed them, and then, with every mass set to 25 u, melted the middle of the stack at 5000 K, held it at 3200 K for 4.5 ps, cooled it to 1400 K in 9 ps and then to 100 K, and relaxed it. r²SCAN at 500 eV (PAW, Γ point, dipole correction) then relaxed it for up to 12 steps, towards 0.12 eV/Å. Atoms tagged 0 stayed where the potentials put them, and those tagged 2 moved as one body. The undoped stacks' and crystalline oxides' values were calculated beforehand in the DFT code, with the same PAW files. A threshold shift is the vacuum step of a blank, which is the same stack with a layer of HfO₂, less this stack's.", "check_against_measurements": "This method missed its check: for six elements, differences between mean shifts were 0.32 V off, where 0.25 was allowed and predicting no change gives 0.44. That supports a large change's direction, and not its size. The other quantities are unchecked.", "limits": "There is no silicon channel, gate metal or fixed charge, and the layer was put at the interface by hand. The potentials have no explicit long-range electrostatics. PET-MAD's energies favour large dipoles more than r²SCAN's do, so it probably exaggerates differences between layers. The slab's free faces can set its gap. The melt's height is fixed by an assumed volume for each oxide, which the added thickness mostly repeats.", "note": "This is one small glass. Its step scatters from glass to glass by 0.6 to 1.2 V, depending on the layer, so only the mean of many is a prediction. A state's shares are as the DFT code divides it among the atoms, and another division would give other shares.", "zero_of_the_shifts": "The blank only adds HfO₂ to HfO₂, which should shift nothing, yet its vacuum step lies 0.26 ± 0.05 V from that of the stack with no layer, for an unknown cause. So the zero of these shifts is unsure by about that much, and those from the blank were mostly more negative than the measured ones.", "threshold_shift_of_all_cells_V": {"mean": -0.414, "standard_error": 0.083, "cells": 127, "mean_from_the_stack_with_no_layer": -0.152}, "r2SCAN": {"vacuum_step_hafnia_less_silica_eV": -0.946, "slab_gap_eV": 3.932, "highest_filled_state_shares": {"O": 0.94, "Si": 0.03, "Hf": 0.0, "Mg": 0.0, "La": 0.02}, "lowest_empty_state_shares": {"O": 0.42, "Si": 0.0, "Hf": 0.48, "Mg": 0.01, "La": 0.09}, "threshold_shift_V": -0.344, "largest_force_left_eV_per_angstrom": 0.065, "dopants": {"La": {"effective_coordination_number": 6.1, "oxygen_bond_angstrom": 2.498, "share_of_its_oxygens_on_Si": 0.47, "share_of_its_oxygens_on_Hf": 0.67}, "Mg": {"effective_coordination_number": 4.36, "oxygen_bond_angstrom": 2.015, "share_of_its_oxygens_on_Si": 0.54, "share_of_its_oxygens_on_Hf": 0.62}}, "Si_O_Si_bridges": 40, "oxygens_on_one_Si": 16, "O_O_bonds": 0}, "structure_from_the_learned_potentials": {"cell_angstrom": [10.5, 10.5, 28.0], "elements": "O O O Si O Si Si Si Si O O O Si O O Si O O Si O Si O O Si O Si O Si O Si O O O O O Si O O Si O Si O O O O O O Si O O O O O O O Si O Si Si Si Si O Si O O O O O Si O O O O Hf O Hf Hf O O O O O O O O O Hf Hf O O O Hf O Hf O O O O Hf O Hf O O O Hf O Hf Hf O O O O Hf Hf Hf O Hf Hf O Hf O O O Hf Hf Hf O O O Hf O Hf O O O O O O O O Hf O O O Mg O O La O O O O La O Mg Mg Mg Mg O Mg O", "tags": "10100111100101111100001100001000111111010101001000010001111010110101010022122122122221112121112222212211211121221221111211112212122111212111122211111111111111111", "positions_angstrom": [[3.112, 5.613, 9.614], [8.64, 5.703, 7.422], [2.383, 10.13, 9.429], [5.654, 4.928, 6.612], [6.681, 10.021, 8.722], [5.934, 0.917, 9.021], [9.049, 3.484, 16.34], [2.641, 5.484, 16.062], [1.763, 4.866, 9.103], [6.353, 4.644, 8.058], [8.553, 8.902, 7.304], [0.978, 3.348, 12.712], [1.719, 0.686, 8.403], [0.082, 9.953, 11.673], [6.788, 6.183, 11.304], [10.147, 0.469, 10.564], [4.521, 0.801, 9.777], [7.635, 1.762, 12.758], [2.967, 1.622, 5.834], [2.766, 3.223, 5.523], [8.082, 9.222, 8.801], [2.188, 3.916, 7.892], [7.867, 7.947, 9.759], [1.073, 2.594, 11.267], [8.873, 7.211, 5.275], [7.969, 4.474, 8.269], [9.904, 9.843, 5.263], [2.728, 4.519, 6.476], [8.703, 4.689, 12.438], [0.227, 0.651, 5.804], [0.451, 7.987, 6.644], [4.494, 1.259, 5.34], [9.985, 1.947, 11.363], [9.107, 10.303, 9.51], [8.34, 4.506, 9.82], [2.903, 7.287, 9.47], [0.778, 1.424, 9.592], [5.995, 8.703, 11.647], [8.563, 2.838, 5.881], [2.465, 1.623, 11.386], [8.208, 5.837, 5.851], [6.827, 1.707, 10.151], [2.876, 1.287, 7.428], [5.068, 1.664, 12.278], [8.455, 3.114, 7.495], [5.592, 3.574, 5.747], [4.206, 5.799, 15.833], [9.53, 8.482, 6.09], [0.432, 0.506, 7.419], [6.58, 5.996, 5.804], [1.726, 0.815, 5.142], [1.824, 7.482, 10.636], [4.114, 5.325, 6.738], [0.811, 6.047, 8.43], [7.326, 1.817, 5.466], [7.271, 7.789, 11.26], [3.582, 9.71, 11.769], [3.248, 0.338, 10.666], [4.407, 8.325, 11.495], [1.43, 6.865, 7.178], [6.479, 2.137, 11.686], [1.761, 5.754, 6.027], [7.653, 4.773, 11.251], [1.168, 3.985, 10.312], [8.563, 4.352, 5.195], [4.105, 7.076, 12.475], [5.712, 1.647, 7.579], [4.316, 7.953, 9.906], [5.797, 2.002, 6.008], [8.284, 7.952, 12.447], [2.737, 7.598, 7.809], [9.898, 2.016, 5.5], [8.455, 3.234, 21.045], [9.929, 10.233, 22.43], [2.329, 4.062, 16.722], [9.93, 3.233, 22.43], [2.091, 8.483, 21.326], [7.472, 8.475, 19.099], [0.725, 4.981, 22.797], [3.204, 6.733, 21.042], [2.041, 1.712, 19.035], [5.926, 6.735, 20.848], [8.784, 1.484, 22.858], [3.532, 4.983, 22.856], [8.453, 6.736, 21.046], [8.857, 10.233, 14.409], [4.287, 10.457, 16.185], [4.144, 2.532, 13.792], [0.724, 8.484, 22.8], [10.36, 6.798, 13.453], [5.924, 10.233, 20.849], [6.55, 10.2, 18.461], [1.812, 4.983, 19.223], [0.812, 6.616, 18.775], [0.678, 3.232, 20.842], [5.973, 1.483, 22.805], [3.207, 3.233, 21.041], [8.784, 8.485, 22.858], [4.678, 3.232, 22.432], [3.775, 8.815, 15.177], [7.342, 1.484, 21.334], [3.531, 1.484, 22.855], [5.703, 0.141, 14.74], [7.44, 3.52, 16.908], [7.343, 4.984, 21.332], [9.994, 2.907, 17.45], [6.399, 3.172, 18.703], [1.229, 10.335, 18.692], [0.675, 10.232, 20.843], [5.79, 3.0, 14.754], [0.676, 6.734, 20.843], [8.785, 4.986, 22.857], [8.033, 6.599, 18.424], [7.34, 8.485, 21.335], [2.094, 4.982, 21.326], [1.819, 6.709, 16.897], [7.466, 1.074, 14.724], [10.467, 6.647, 15.424], [9.734, 7.499, 17.454], [4.675, 10.233, 22.433], [1.716, 8.445, 19.192], [3.765, 4.274, 13.109], [0.463, 8.694, 15.288], [5.956, 4.732, 15.891], [2.092, 1.484, 21.326], [9.929, 6.734, 22.429], [9.68, 5.45, 18.863], [5.973, 4.983, 22.802], [9.376, 4.98, 15.748], [4.676, 6.732, 22.432], [5.928, 3.232, 20.848], [9.24, 9.308, 16.231], [6.773, 6.303, 16.918], [5.359, 9.141, 17.292], [3.531, 8.483, 22.854], [7.154, 4.919, 19.246], [0.724, 1.484, 22.797], [7.309, 1.476, 19.211], [7.593, 0.018, 16.714], [2.475, 10.224, 17.144], [3.264, 2.524, 17.545], [3.203, 10.234, 21.042], [8.453, 10.234, 21.045], [5.972, 8.483, 22.807], [5.239, 5.447, 12.6], [3.395, 1.805, 15.62], [8.482, 7.642, 15.219], [5.918, 7.948, 15.159], [6.377, 3.8, 11.578], [10.109, 10.277, 17.744], [4.845, 3.823, 17.619], [6.444, 5.778, 14.191], [1.795, 5.797, 12.369], [4.958, 1.231, 17.896], [9.887, 8.892, 13.134], [0.222, 3.699, 18.992], [8.366, 6.314, 13.596], [9.481, 2.95, 13.077], [1.743, 5.689, 14.735], [2.168, 8.562, 16.134], [8.9, 2.566, 14.989]]}, "structure_after_r2SCAN": {"cell_angstrom": [10.5, 10.5, 28.0], "elements": "O O O Si O Si Si Si Si O O O Si O O Si O O Si O Si O O Si O Si O Si O Si O O O O O Si O O Si O Si O O O O O O Si O O O O O O O Si O Si Si Si Si O Si O O O O O Si O O O O Hf O Hf Hf O O O O O O O O O Hf Hf O O O Hf O Hf O O O O Hf O Hf O O O Hf O Hf Hf O O O O Hf Hf Hf O Hf Hf O Hf O O O Hf Hf Hf O O O Hf O Hf O O O O O O O O Hf O O O Mg O O La O O O O La O Mg Mg Mg Mg O Mg O", "tags": "10100111100101111100001100001000111111010101001000010001111010110101010022122122122221112121112222212211211121221221111211112212122111212111122211111111111111111", "positions_angstrom": [[3.147, 5.628, 9.583], [8.64, 5.703, 7.422], [2.417, 10.141, 9.412], [5.654, 4.928, 6.612], [6.681, 10.021, 8.722], [5.974, 0.941, 9.024], [9.487, 3.869, 16.244], [3.073, 5.85, 15.998], [1.784, 4.886, 9.09], [6.353, 4.644, 8.058], [8.553, 8.902, 7.304], [1.132, 3.437, 12.683], [1.719, 0.686, 8.403], [0.189, 10.003, 11.562], [6.902, 6.268, 11.324], [10.184, 0.54, 10.504], [4.574, 0.826, 9.789], [7.832, 1.936, 12.722], [2.967, 1.622, 5.834], [2.766, 3.223, 5.523], [8.082, 9.222, 8.801], [2.188, 3.916, 7.892], [7.955, 7.968, 9.786], [1.178, 2.64, 11.26], [8.873, 7.211, 5.275], [7.969, 4.474, 8.269], [9.904, 9.843, 5.263], [2.728, 4.519, 6.476], [8.9, 4.849, 12.381], [0.227, 0.651, 5.804], [0.451, 7.987, 6.644], [4.494, 1.259, 5.34], [10.098, 2.005, 11.36], [9.093, 10.356, 9.5], [8.4, 4.546, 9.801], [2.971, 7.304, 9.449], [0.792, 1.461, 9.535], [6.084, 8.773, 11.63], [8.563, 2.838, 5.881], [2.525, 1.657, 11.304], [8.208, 5.837, 5.851], [6.893, 1.763, 10.119], [2.876, 1.287, 7.428], [5.241, 1.771, 12.304], [8.455, 3.114, 7.495], [5.592, 3.574, 5.747], [4.637, 6.153, 15.777], [9.53, 8.482, 6.09], [0.432, 0.506, 7.419], [6.58, 5.996, 5.804], [1.726, 0.815, 5.142], [1.914, 7.508, 10.63], [4.114, 5.325, 6.738], [0.811, 6.047, 8.43], [7.326, 1.817, 5.466], [7.378, 7.862, 11.297], [3.654, 9.741, 11.74], [3.286, 0.36, 10.637], [4.498, 8.376, 11.45], [1.43, 6.865, 7.178], [6.631, 2.228, 11.663], [1.761, 5.754, 6.027], [7.784, 4.876, 11.248], [1.211, 4.012, 10.297], [8.563, 4.352, 5.195], [4.212, 7.129, 12.428], [5.712, 1.647, 7.579], [4.39, 7.978, 9.866], [5.797, 2.002, 6.008], [8.378, 8.074, 12.498], [2.737, 7.598, 7.809], [9.898, 2.016, 5.5], [9.054, 3.685, 20.996], [10.528, 10.684, 22.38], [2.806, 4.447, 16.715], [10.529, 3.684, 22.38], [2.69, 8.934, 21.277], [8.031, 8.913, 19.065], [1.323, 5.432, 22.748], [3.803, 7.184, 20.993], [2.554, 2.101, 18.991], [6.524, 7.186, 20.799], [9.382, 1.935, 22.809], [4.131, 5.434, 22.807], [9.052, 7.187, 20.997], [9.168, 10.554, 14.33], [4.732, 10.759, 16.31], [4.645, 2.697, 13.956], [1.323, 8.934, 22.751], [10.649, 7.029, 13.403], [6.523, 10.684, 20.799], [7.064, 10.633, 18.465], [2.379, 5.438, 19.168], [1.364, 7.055, 18.724], [1.277, 3.683, 20.792], [6.571, 1.933, 22.756], [3.805, 3.684, 20.992], [9.383, 8.936, 22.809], [5.277, 3.683, 22.383], [4.296, 9.161, 15.171], [7.94, 1.935, 21.284], [4.13, 1.935, 22.806], [5.991, 0.653, 14.765], [7.925, 3.914, 16.891], [7.942, 5.435, 21.283], [10.511, 3.402, 17.337], [6.954, 3.606, 18.694], [1.696, 10.735, 18.638], [1.274, 10.683, 20.794], [6.295, 3.357, 14.794], [1.275, 7.184, 20.794], [9.384, 5.436, 22.808], [8.55, 7.035, 18.365], [7.938, 8.935, 21.286], [2.692, 5.432, 21.277], [2.279, 7.105, 16.81], [7.82, 1.434, 14.749], [10.865, 7.003, 15.372], [10.21, 7.905, 17.36], [5.274, 10.683, 22.384], [2.243, 8.876, 19.166], [4.049, 4.368, 13.262], [0.872, 9.041, 15.139], [6.399, 5.124, 15.916], [2.691, 1.934, 21.276], [10.528, 7.184, 22.38], [10.232, 5.897, 18.808], [6.572, 5.433, 22.753], [9.69, 5.351, 15.564], [5.275, 7.182, 22.383], [6.526, 3.683, 20.798], [9.708, 9.712, 16.141], [7.261, 6.696, 16.879], [5.93, 9.497, 17.288], [4.13, 8.934, 22.805], [7.731, 5.348, 19.204], [1.322, 1.935, 22.748], [7.881, 1.913, 19.165], [8.057, 0.44, 16.67], [2.884, 10.476, 17.082], [3.788, 2.972, 17.585], [3.802, 10.684, 20.993], [9.051, 10.685, 20.996], [6.57, 8.934, 22.758], [5.44, 5.617, 12.726], [3.84, 2.131, 15.766], [8.916, 8.03, 15.174], [6.427, 8.325, 15.064], [6.534, 3.89, 11.59], [10.586, 10.652, 17.677], [5.369, 4.24, 17.65], [6.79, 6.097, 14.173], [1.991, 5.834, 12.335], [5.437, 1.58, 17.968], [10.04, 9.052, 13.089], [0.764, 4.15, 18.917], [8.728, 6.424, 13.62], [9.675, 3.112, 12.998], [2.12, 6.015, 14.701], [2.594, 8.923, 15.933], [9.282, 2.882, 14.95]]}, "run_times": ["melt and quench of 2 cells with the learned potential PET-MAD, 64 runs (161 atoms): 1,964 to 5,217 s each on 4 vCPUs (AMD EPYC, Intel Xeon).", "r²SCAN relaxation, 127 runs (161 atoms): 102 to 968 s each on 16 vCPUs (AMD EPYC, Intel Xeon).", "HSE06 single point, 4 runs (161 atoms): 380 to 702 s each on 16 vCPUs (AMD EPYC, Intel Xeon)."]}